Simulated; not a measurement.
{"formula": "Ag2WO4", "space_group": "Fd-3m", "property": "formation and cohesive energy", "units": {"formation energy": "eV per atom", "cohesive energy": "eV per atom"}, "notes": ["These energies are for 0 K, without zero-point motion, and without spin–orbit coupling unless their method names it.", "The starting structure is a calculated one from the Open Quantum Materials Database, with 14 atoms in the primitive cell.", "The ground states with a U are in PBE+U (U = 6.2 eV on W).", "A method without structure_from relaxed the crystal itself. Its time sums all of its runs on this crystal, with any search of magnetic orders. A method with structure_from starts from that ground state, whose runs its time leaves out, and so does one with relaxed_again_from, which then relaxes the crystal by its own method. Runs on elements and free atoms, which many crystals share, are mostly left out too. Machines differ, so like runs' times can differ severalfold. K-points are counted before symmetry."], "caution": "Some of these results are doubtful; see the notes after them.", "calculated": {"the local density approximation": [{"method": "LDA", "program": "our DFT code", "notes": ["Its PAW files were made for PBE, and in tests two programs' LDA formation energies typically differed by 0.01 eV per atom, and by 0.02 in oxides."], "values": {"formation energy": -1.372}, "vCPU_hours": 0.057, "longest_run": "Our DFT code, LDA single point (14 atoms, 4×4×4 k-mesh, spin-polarised): 9 s on 4 vCPUs (AMD EPYC)"}], "GGAs": [{"method": "BLYP", "program": "our DFT code", "values": {"formation energy": -1.414}, "vCPU_hours": 0.07, "longest_run": "Our DFT code, BLYP single point (14 atoms, 4×4×4 k-mesh, spin-polarised): 12 s on 4 vCPUs (AMD EPYC)"}, {"method": "PBE", "program": "VASP 6.6.1", "values": {"formation energy": -1.237}}, {"method": "PBE", "program": "our DFT code", "values": {"formation energy": -1.24}, "vCPU_hours": 0.06, "longest_run": "Our DFT code, PBE relaxation (14 atoms, 4×4×4 k-mesh, 5 steps): 11 s on 4 vCPUs (AMD EPYC)"}, {"method": "PBEsol", "program": "our DFT code", "values": {"formation energy": -1.206}, "vCPU_hours": 0.059, "longest_run": "Our DFT code, PBEsol single point (14 atoms, 4×4×4 k-mesh, spin-polarised): 9 s on 4 vCPUs (AMD EPYC)"}, {"method": "PBEsol", "program": "VASP 6.6.1", "values": {"formation energy": -1.208}}, {"method": "revPBE", "program": "our DFT code", "values": {"formation energy": -1.166}, "vCPU_hours": 0.067, "longest_run": "Our DFT code, revPBE relaxation (14 atoms, 4×4×4 k-mesh, 5 steps): 9 s on 4 vCPUs (AMD EPYC)"}, {"method": "RPBE", "program": "our DFT code", "values": {"formation energy": -1.182}, "vCPU_hours": 0.071, "longest_run": "Our DFT code, RPBE single point (14 atoms, 4×4×4 k-mesh, spin-polarised): 10 s on 4 vCPUs (AMD EPYC)"}], "GGAs with dispersion forces": [{"method": "BEEF-vdW", "program": "VASP 6.6.1", "values": {"formation energy": -1.305}}, {"method": "optB86b-vdW", "program": "VASP 6.6.1", "values": {"formation energy": -1.315}}, {"method": "optB88-vdW", "program": "VASP 6.6.1", "values": {"formation energy": -1.413}}, {"method": "PBE+D3", "program": "our DFT code", "caution": "Some of these results are doubtful; see the notes after them.", "values": {"formation energy": -1.221}, "vCPU_hours": 0.064, "longest_run": "Our DFT code, PBE+D3 relaxation (14 atoms, 4×4×4 k-mesh, 5 steps): 14 s on 4 vCPUs (AMD EPYC)"}, {"method": "rev-vdW-DF2", "program": "VASP 6.6.1", "values": {"formation energy": -1.313}}, {"method": "revPBE+D3", "program": "our DFT code", "caution": "Some of these results are doubtful; see the notes after them.", "values": {"formation energy": -1.132}, "vCPU_hours": 0.063, "longest_run": "Our DFT code, revPBE+D3 single point (14 atoms, 4×4×4 k-mesh, spin-polarised): 15 s on 4 vCPUs (AMD EPYC)"}, {"method": "rVV10", "program": "VASP 6.6.1", "values": {"formation energy": -1.391}}, {"method": "vdW-DF-cx", "program": "VASP 6.6.1", "values": {"formation energy": -1.236}}, {"method": "vdW-DF2", "program": "VASP 6.6.1", "values": {"formation energy": -1.591}}, {"method": "vdW-DF3-opt2", "program": "VASP 6.6.1", "values": {"formation energy": -1.334}}], "meta-GGAs": [{"method": "LAK", "program": "VASP 6.6.1", "values": {"formation energy": -1.6}}, {"method": "MS2", "program": "VASP 6.6.1", "values": {"formation energy": -1.169}}, {"method": "revTPSS", "program": "VASP 6.6.1", "notes": ["In our tests this functional took one or more elements, which it isn't run on, to energies that seem too low by over 0.1 eV per atom. A compound could do the same."], "values": {"formation energy": -1.11}}, {"method": "r²SCAN", "program": "our DFT code", "values": {"formation energy": -1.394, "cohesive energy": 4.98}, "vCPU_hours": 0.068, "longest_run": "Our DFT code, r²SCAN relaxation (14 atoms, 4×4×4 k-mesh, 5 steps): 12 s on 4 vCPUs (AMD EPYC)"}, {"method": "r²SCAN", "program": "VASP 6.6.1", "values": {"formation energy": -1.395, "cohesive energy": 4.96}}, {"method": "r²SCAN", "program": "ABINIT 10.8.3", "notes": ["With this program's PAW files, the formation energies of some oxides, nitrides and fluorides lay 0.04 to 0.07 eV per atom from another program's in tests."], "values": {"formation energy": -1.369}}, {"method": "r²SCAN+D3", "program": "our DFT code", "caution": "Some of these results are doubtful; see the notes after them.", "values": {"formation energy": -1.387}, "vCPU_hours": 0.066, "longest_run": "Our DFT code, r²SCAN+D3 single point (14 atoms, 4×4×4 k-mesh, spin-polarised): 15 s on 4 vCPUs (AMD EPYC)"}, {"method": "r²SCAN+D4", "program": "our DFT code", "values": {"formation energy": -1.413}, "vCPU_hours": 0.064, "longest_run": "Our DFT code, r²SCAN+D4 relaxation (14 atoms, 4×4×4 k-mesh, 5 steps): 11 s on 4 vCPUs (AMD EPYC)"}, {"method": "r²SCAN+rVV10", "program": "our DFT code", "values": {"formation energy": -1.401, "cohesive energy": 5.13}, "vCPU_hours": 0.073, "longest_run": "Our DFT code, r²SCAN+rVV10 relaxation (14 atoms, 4×4×4 k-mesh, 5 steps): 13 s on 4 vCPUs (AMD EPYC)"}, {"method": "SCAN", "program": "VASP 6.6.1", "values": {"formation energy": -1.368}}, {"method": "r²SCAN+rVV10, corrected for spin–orbit coupling", "program": "our DFT code", "structure_from": "r²SCAN+rVV10", "spin_orbit_shift_from": {"formation energy": "r²SCAN+rVV10+SOC in our DFT code"}, "values": {"formation energy": -1.391}, "vCPU_hours": 0.031, "longest_run": "Our DFT code, r²SCAN+rVV10+SOC single point with band energies (14 atoms, 3×3×3 k-mesh, bands at 6 k-points): 7 s on 16 vCPUs (Intel Xeon)"}, {"method": "r²SCAN, corrected for spin–orbit coupling", "program": "our DFT code", "structure_from": "r²SCAN", "spin_orbit_shift_from": {"formation energy": "r²SCAN+SOC in our DFT code"}, "values": {"formation energy": -1.384}, "vCPU_hours": 0.0089, "longest_run": "Our DFT code, r²SCAN+SOC single point with band energies (14 atoms, 3×3×3 k-mesh, bands at 6 k-points): 8 s on 4 vCPUs (AMD EPYC)"}], "functionals with a Hubbard U": [{"method": "PBE+U", "program": "our DFT code", "is_fitted_to_such_measurements": true, "notes": ["The reference energies of O₂, F₂, Cl₂ and each metal with a U, and most values of U, were fitted to measured formation enthalpies, which may have included this crystal's."], "values": {"formation energy": -1.323}, "vCPU_hours": 0.063, "longest_run": "Our DFT code, PBE+U relaxation (14 atoms, 4×4×4 k-mesh, 5 steps): 13 s on 4 vCPUs (AMD EPYC)"}], "hybrid functionals": [{"method": "B3LYP", "program": "our DFT code", "values": {"formation energy": -1.453}, "vCPU_hours": 0.39, "longest_run": "Our DFT code, B3LYP relaxation (14 atoms, 3×3×3 k-mesh, 6 steps): 54 s on 16 vCPUs (Intel Xeon)"}, {"method": "HSE06", "program": "our DFT code", "values": {"formation energy": -1.258}, "vCPU_hours": 0.44, "longest_run": "Our DFT code, HSE06 single point (14 atoms, 4×4×4 k-mesh): 41 s on 16 vCPUs (Intel Xeon)"}, {"method": "HSE06", "program": "VASP 6.6.1", "values": {"formation energy": -1.26}}, {"method": "HSE06+D3", "program": "our DFT code", "caution": "Some of these results are doubtful; see the notes after them.", "values": {"formation energy": -1.193}, "vCPU_hours": 0.69, "longest_run": "Our DFT code, HSE06+D3 relaxation (14 atoms, 3×3×3 k-mesh, 4 steps): 94 s on 16 vCPUs (Intel Xeon)"}, {"method": "HSEsol", "program": "our DFT code", "values": {"formation energy": -1.245}, "vCPU_hours": 0.38, "longest_run": "Our DFT code, HSEsol relaxation (14 atoms, 3×3×3 k-mesh, 4 steps): 52 s on 16 vCPUs (Intel Xeon)"}, {"method": "PBE0", "program": "our DFT code", "values": {"formation energy": -1.269}, "vCPU_hours": 0.38, "longest_run": "Our DFT code, PBE0 relaxation (14 atoms, 3×3×3 k-mesh, 5 steps): 38 s on 16 vCPUs (Intel Xeon)"}, {"method": "r²SCAN0", "program": "our DFT code", "values": {"formation energy": -1.379}, "vCPU_hours": 0.42, "longest_run": "Our DFT code, r²SCAN0 relaxation (14 atoms, 3×3×3 k-mesh, 5 steps): 51 s on 16 vCPUs (Intel Xeon)"}, {"method": "r²SCANh", "program": "our DFT code", "values": {"formation energy": -1.387}, "vCPU_hours": 0.29, "longest_run": "Our DFT code, r²SCANh relaxation (14 atoms, 3×3×3 k-mesh, 4 steps): 27 s on 16 vCPUs (Intel Xeon)"}, {"method": "HSE06, corrected for spin–orbit coupling", "program": "our DFT code", "structure_from": "HSE06", "spin_orbit_shift_from": {"formation energy": "r²SCAN+SOC in our DFT code"}, "values": {"formation energy": -1.248}, "vCPU_hours": 0.2, "longest_run": "Our DFT code, HSE06+SOC single point (14 atoms, 16 k-points): 41 s on 16 vCPUs (Intel Xeon)"}]}, "without_a_value": [{"methods": ["AM05 in VASP"], "why": "It ran, and gave no value of this that we count. Its report says: Elemental O couldn't be calculated in AM05, so there is no formation energy."}, {"methods": ["r²SCAN-L in VASP"], "why": "Our set-up doesn't run it."}, {"methods": ["OFR2 in VASP"], "why": "Our set-up doesn't run it."}], "notes_on_the_results": {"notes_on_several_methods": [{"methods": ["PBE+D3", "revPBE+D3", "r²SCAN+D3", "HSE06+D3"], "note": "D3's coefficients change steeply with this crystal's size, which may have given it a false cell, energy, modulus or magnetic order."}]}}